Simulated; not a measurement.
{"material": "amorphous Tm₀.₉Ba₀.₁O₁.₄₅ on 4H-SiC", "family": "amorphous insulators on GaN and silicon carbide", "design": {"channel": "4H-SiC", "host": "Tm", "guest": "Ba", "share": 0.1, "nitrogen": 0}, "what": "one periodic stack of amorphous Tm₀.₉Ba₀.₁O₁.₄₅ and 4H-SiC(0001), with two interfaces", "formula": "Ba4Tm34C120H24O67Si120", "method": "Quenched from the melt with the learned potential PET-MAD, and partly relaxed in r²SCAN (our DFT code) with the channel's inner planes held. The barriers use this stack's line-up, HSE06 edges for the channel, and dielectric-dependent PBE0 edges for the vibrating glass. The channel is two mirrored halves, whose backs are capped with hydrogen and face each other across a gap.", "check_against_measurements": {"summary": "Barriers for holes were compared with 18 photoemission values from three groups, mostly of simple oxides on GaN. A change of insulator within one group's values was 0.63 eV off, against 1.03 eV for predicting no change, but among the metal oxides alone it was hardly better than predicting no change. Barriers for electrons failed the same check (1.6 eV off, no better than no change), and oxynitrides, the interface's own dipole and the other properties are unchecked.", "properties": {"barrier for holes": {"bar": "missed, with an error in a change of 0.63 eV, where 0.5 was allowed and predicting no change gives 1.03", "least_change_taken_as_resolved": "0.65 eV"}}, "failed": {"barrier for electrons": "an error in a change of 1.63 eV, against a bar of 0.50 and 1.60 for predicting no change"}}, "known_limit": "Against 12 measured cases on GaN and SiC, ten of this method's conduction edges were within about 0.8 eV, as often high as low. MgO's was about 3 eV too low, and that of an oxide of Al and Ti 1.5 eV too high. So a change in the barrier for electrons between insulators was no better than predicting none. Where our DFT code holds a lanthanide's 4f shell in the core, it uses pslibrary's PAW files with an added f projector. That projector was set by agreement with VASP, so a repeat in VASP isn't wholly independent.", "caveats": ["The learned potential treated Tm as Lu. DFT has Tm with its 4f shell in the core, so the edges leave out any 4f levels.", "By our own rule, a cell is partly crystallised if its cations' strongest Bragg peak is over half a perfect crystal's. Glassy ones have 0.15 to 0.4 of it, and some lie between.", "The hybrid's gaps of these glasses can miss those of real films by about 2 eV either way. Silica's is 9.9 eV against a measured 8.9 (Afanas'ev and Stesmans, 2000), and MgO's barriers on GaN are 2.3 eV for holes and 0.1 for electrons, against a measured 1.2 and 2.8 (Supardan and colleagues, 2019)."], "quench_ps": 13.8, "partly_crystallised": false, "strongest_bragg_peak_of_the_cations": 0.227, "barriers_ev": {"electrons": -0.285, "holes": 2.721}, "r2scan_gap_at_one_k_point_ev": 2.014, "largest_force_left_ev_angstrom": 0.05, "structure_from_learned_potential": {"lattice_angstrom": [[9.228, 5.328, 0.0], [-9.228, 5.328, 0.0], [0.0, 0.0, 46.218]], "sites_fractional": [["Si", 0.0011, 0.514, 0.5905], ["Si", 0.1748, 0.8414, 0.5948], ["Si", 0.0018, 0.0019, 0.5971], ["Si", 0.1715, 0.3349, 0.5913], ["Si", 0.3267, 0.6658, 0.5929], ["Si", 0.3399, 0.1721, 0.5936], ["Si", 0.4974, 0.5086, 0.5885], ["Si", 0.6616, 0.8295, 0.5947], ["Si", 0.505, 0.9989, 0.5937], ["Si", 0.6725, 0.3295, 0.5937], ["Si", 0.8216, 0.6584, 0.5942], ["Si", 0.8338, 0.1678, 0.5933], ["C", 0.1694, 0.6758, 0.5783], ["C", 0.3392, 0.0058, 0.58], ["C", 0.1686, 0.165, 0.5801], ["C", 0.3288, 0.502, 0.577], ["C", 0.498, 0.8307, 0.5796], ["C", 0.505, 0.3384, 0.5803], ["C", 0.6675, 0.6713, 0.5779], ["C", 0.8335, 0.9991, 0.5816], ["C", 0.6685, 0.1651, 0.579], ["C", 0.829, 0.4988, 0.5784], ["C", 0.9983, 0.8316, 0.5828], ["C", 0.0019, 0.3384, 0.5802], ["Si", 0.1676, 0.669, 0.5381], ["Si", 0.3341, 0.0008, 0.539], ["Si", 0.1667, 0.1654, 0.5389], ["Si", 0.3321, 0.5006, 0.5373], ["Si", 0.4997, 0.8328, 0.5388], ["Si", 0.5011, 0.3336, 0.5387], ["Si", 0.6676, 0.6685, 0.5379], ["Si", 0.8333, 0.9993, 0.5396], ["Si", 0.6669, 0.1663, 0.5385], ["Si", 0.8319, 0.4997, 0.5381], ["Si", 0.9995, 0.8331, 0.5401], ["Si", 0.0001, 0.3341, 0.5387], ["C", 0.1667, 0.5, 0.5249], ["C", 0.3333, 0.8333, 0.5249], ["C", 0.1667, 1.0, 0.5249], ["C", 0.3333, 0.3333, 0.5249], ["C", 0.5, 0.6667, 0.5249], ["C", 0.5, 0.1667, 0.5249], ["C", 0.6667, 0.5, 0.5249], ["C", 0.8333, 0.8333, 0.5249], ["C", 0.6667, 1.0, 0.5249], ["C", 0.8333, 0.3333, 0.5249], ["C", 0.0, 0.6667, 0.5249], ["C", 0.0, 0.1667, 0.5249], ["Si", 0.1667, 0.5, 0.484], ["Si", 0.3333, 0.8333, 0.484], ["Si", 0.1667, 1.0, 0.484], ["Si", 0.3333, 0.3333, 0.484], ["Si", 0.5, 0.6667, 0.484], ["Si", 0.5, 0.1667, 0.484], ["Si", 0.6667, 0.5, 0.484], ["Si", 0.8333, 0.8333, 0.484], ["Si", 0.6667, 1.0, 0.484], ["Si", 0.8333, 0.3333, 0.484], ["Si", 0.0, 0.6667, 0.484], ["Si", 0.0, 0.1667, 0.484], ["C", 0.1667, 0.6667, 0.4703], ["C", 0.3333, 0.0, 0.4703], ["C", 0.1667, 0.1667, 0.4703], ["C", 0.3333, 0.5, 0.4703], ["C", 0.5, 0.8333, 0.4703], ["C", 0.5, 0.3333, 0.4703], ["C", 0.6667, 0.6667, 0.4703], ["C", 0.8333, 0.0, 0.4703], ["C", 0.6667, 0.1667, 0.4703], ["C", 0.8333, 0.5, 0.4703], ["C", 0.0, 0.8333, 0.4703], ["C", 0.0, 0.3333, 0.4703], ["Si", 0.1667, 0.6667, 0.4295], ["Si", 0.3333, 0.0, 0.4295], ["Si", 0.1667, 0.1667, 0.4295], ["Si", 0.3333, 0.5, 0.4295], ["Si", 0.5, 0.8333, 0.4295], ["Si", 0.5, 0.3333, 0.4295], ["Si", 0.6667, 0.6667, 0.4295], ["Si", 0.8333, 0.0, 0.4295], ["Si", 0.6667, 0.1667, 0.4295], ["Si", 0.8333, 0.5, 0.4295], ["Si", 0.0, 0.8333, 0.4295], ["Si", 0.0, 0.3333, 0.4295], ["C", 1.0, 0.5, 0.416], ["C", 0.1667, 0.8333, 0.416], ["C", 0.0, 0.0, 0.416], ["C", 0.1667, 0.3333, 0.416], ["C", 0.3333, 0.6667, 0.416], ["C", 0.3333, 0.1667, 0.416], ["C", 0.5, 0.5, 0.416], ["C", 0.6667, 0.8333, 0.416], ["C", 0.5, 1.0, 0.416], ["C", 0.6667, 0.3333, 0.416], ["C", 0.8333, 0.6667, 0.416], ["C", 0.8333, 0.1667, 0.416], ["Si", 1.0, 0.5, 0.375], ["Si", 0.1667, 0.8333, 0.375], ["Si", 0.0, 0.0, 0.375], ["Si", 0.1667, 0.3333, 0.375], ["Si", 0.3333, 0.6667, 0.375], ["Si", 0.3333, 0.1667, 0.375], ["Si", 0.5, 0.5, 0.375], ["Si", 0.6667, 0.8333, 0.375], ["Si", 0.5, 1.0, 0.375], ["Si", 0.6667, 0.3333, 0.375], ["Si", 0.8333, 0.6667, 0.375], ["Si", 0.8333, 0.1667, 0.375], ["C", 0.1667, 0.6667, 0.3614], ["C", 0.3333, 0.0, 0.3614], ["C", 0.1667, 0.1667, 0.3614], ["C", 0.3333, 0.5, 0.3614], ["C", 0.5, 0.8333, 0.3614], ["C", 0.5, 0.3333, 0.3614], ["C", 0.6667, 0.6667, 0.3614], ["C", 0.8333, 0.0, 0.3614], ["C", 0.6667, 0.1667, 0.3614], ["C", 0.8333, 0.5, 0.3614], ["C", 0.0, 0.8333, 0.3614], ["C", 0.0, 0.3333, 0.3614], ["H", 0.1667, 0.6667, 0.3382], ["H", 0.3333, 0.0, 0.3382], ["H", 0.1667, 0.1667, 0.3382], ["H", 0.3333, 0.5, 0.3382], ["H", 0.5, 0.8333, 0.3382], ["H", 0.5, 0.3333, 0.3382], ["H", 0.6667, 0.6667, 0.3382], ["H", 0.8333, 0.0, 0.3382], ["H", 0.6667, 0.1667, 0.3382], ["H", 0.8333, 0.5, 0.3382], ["H", 0.0, 0.8333, 0.3382], ["H", 0.0, 0.3333, 0.3382], ["Si", 0.003, 0.5027, 0.0007], ["Si", 0.1687, 0.8339, 0.9986], ["Si", 0.0014, 0.9992, 0.0005], ["Si", 0.1645, 0.3307, 0.9998], ["Si", 0.3324, 0.6654, 0.0004], ["Si", 0.3378, 0.1677, 0.999], ["Si", 0.5003, 0.5022, 0.9986], ["Si", 0.6664, 0.8383, 0.0011], ["Si", 0.5017, 0.0028, 0.0002], ["Si", 0.6681, 0.3363, 0.9999], ["Si", 0.8306, 0.6705, 0.9992], ["Si", 0.8329, 0.1698, 0.9994], ["C", 0.1681, 0.6689, 0.0138], ["C", 0.3336, 0.0006, 0.0132], ["C", 0.1694, 0.1671, 0.0131], ["C", 0.3323, 0.4981, 0.0131], ["C", 0.4978, 0.8343, 0.014], ["C", 0.5014, 0.3363, 0.013], ["C", 0.6647, 0.6682, 0.0135], ["C", 0.8356, 0.0038, 0.0137], ["C", 0.6673, 0.1694, 0.0137], ["C", 0.8344, 0.5036, 0.0129], ["C", 0.001, 0.8325, 0.0133], ["C", 0.0007, 0.3344, 0.0137], ["Si", 0.167, 0.6674, 0.0545], ["Si", 0.3331, 0.0, 0.0542], ["Si", 0.1674, 0.1669, 0.0542], ["Si", 0.3332, 0.4994, 0.0542], ["Si", 0.4993, 0.8335, 0.0546], ["Si", 0.5001, 0.3339, 0.0541], ["Si", 0.6662, 0.6666, 0.0543], ["Si", 0.8339, 0.0009, 0.0544], ["Si", 0.6668, 0.1671, 0.0544], ["Si", 0.8334, 0.5008, 0.0541], ["Si", 0.0002, 0.8329, 0.0542], ["Si", 0.0002, 0.3333, 0.0545], ["C", 0.1667, 0.5, 0.068], ["C", 0.3333, 0.8333, 0.068], ["C", 0.1667, 1.0, 0.068], ["C", 0.3333, 0.3333, 0.068], ["C", 0.5, 0.6667, 0.068], ["C", 0.5, 0.1667, 0.068], ["C", 0.6667, 0.5, 0.068], ["C", 0.8333, 0.8333, 0.068], ["C", 0.6667, 1.0, 0.068], ["C", 0.8333, 0.3333, 0.068], ["C", 0.0, 0.6667, 0.068], ["C", 0.0, 0.1667, 0.068], ["Si", 0.1667, 0.5, 0.109], ["Si", 0.3333, 0.8333, 0.109], ["Si", 0.1667, 1.0, 0.109], ["Si", 0.3333, 0.3333, 0.109], ["Si", 0.5, 0.6667, 0.109], ["Si", 0.5, 0.1667, 0.109], ["Si", 0.6667, 0.5, 0.109], ["Si", 0.8333, 0.8333, 0.109], ["Si", 0.6667, 1.0, 0.109], ["Si", 0.8333, 0.3333, 0.109], ["Si", 0.0, 0.6667, 0.109], ["Si", 0.0, 0.1667, 0.109], ["C", 0.1667, 0.6667, 0.1226], ["C", 0.3333, 0.0, 0.1226], ["C", 0.1667, 0.1667, 0.1226], ["C", 0.3333, 0.5, 0.1226], ["C", 0.5, 0.8333, 0.1226], ["C", 0.5, 0.3333, 0.1226], ["C", 0.6667, 0.6667, 0.1226], ["C", 0.8333, 0.0, 0.1226], ["C", 0.6667, 0.1667, 0.1226], ["C", 0.8333, 0.5, 0.1226], ["C", 0.0, 0.8333, 0.1226], ["C", 0.0, 0.3333, 0.1226], ["Si", 0.1667, 0.6667, 0.1634], ["Si", 0.3333, 0.0, 0.1634], ["Si", 0.1667, 0.1667, 0.1634], ["Si", 0.3333, 0.5, 0.1634], ["Si", 0.5, 0.8333, 0.1634], ["Si", 0.5, 0.3333, 0.1634], ["Si", 0.6667, 0.6667, 0.1634], ["Si", 0.8333, 0.0, 0.1634], ["Si", 0.6667, 0.1667, 0.1634], ["Si", 0.8333, 0.5, 0.1634], ["Si", 0.0, 0.8333, 0.1634], ["Si", 0.0, 0.3333, 0.1634], ["C", 1.0, 0.5, 0.1769], ["C", 0.1667, 0.8333, 0.1769], ["C", 0.0, 0.0, 0.1769], ["C", 0.1667, 0.3333, 0.1769], ["C", 0.3333, 0.6667, 0.1769], ["C", 0.3333, 0.1667, 0.1769], ["C", 0.5, 0.5, 0.1769], ["C", 0.6667, 0.8333, 0.1769], ["C", 0.5, 1.0, 0.1769], ["C", 0.6667, 0.3333, 0.1769], ["C", 0.8333, 0.6667, 0.1769], ["C", 0.8333, 0.1667, 0.1769], ["Si", 1.0, 0.5, 0.2179], ["Si", 0.1667, 0.8333, 0.2179], ["Si", 0.0, 0.0, 0.2179], ["Si", 0.1667, 0.3333, 0.2179], ["Si", 0.3333, 0.6667, 0.2179], ["Si", 0.3333, 0.1667, 0.2179], ["Si", 0.5, 0.5, 0.2179], ["Si", 0.6667, 0.8333, 0.2179], ["Si", 0.5, 1.0, 0.2179], ["Si", 0.6667, 0.3333, 0.2179], ["Si", 0.8333, 0.6667, 0.2179], ["Si", 0.8333, 0.1667, 0.2179], ["C", 0.1667, 0.6667, 0.2316], ["C", 0.3333, 0.0, 0.2316], ["C", 0.1667, 0.1667, 0.2316], ["C", 0.3333, 0.5, 0.2316], ["C", 0.5, 0.8333, 0.2316], ["C", 0.5, 0.3333, 0.2316], ["C", 0.6667, 0.6667, 0.2316], ["C", 0.8333, 0.0, 0.2316], ["C", 0.6667, 0.1667, 0.2316], ["C", 0.8333, 0.5, 0.2316], ["C", 0.0, 0.8333, 0.2316], ["C", 0.0, 0.3333, 0.2316], ["H", 0.1667, 0.6667, 0.2547], ["H", 0.3333, 0.0, 0.2547], ["H", 0.1667, 0.1667, 0.2547], ["H", 0.3333, 0.5, 0.2547], ["H", 0.5, 0.8333, 0.2547], ["H", 0.5, 0.3333, 0.2547], ["H", 0.6667, 0.6667, 0.2547], ["H", 0.8333, 0.0, 0.2547], ["H", 0.6667, 0.1667, 0.2547], ["H", 0.8333, 0.5, 0.2547], ["H", 0.0, 0.8333, 0.2547], ["H", 0.0, 0.3333, 0.2547], ["O", 0.8524, 0.5384, 0.7843], ["O", 0.6478, 0.1916, 0.8415], ["O", 0.825, 0.3315, 0.7301], ["O", 0.7035, 0.2759, 0.8996], ["O", 0.2628, 0.4646, 0.7287], ["O", 0.6993, 0.5751, 0.7388], ["O", 0.6711, 0.3375, 0.9642], ["O", 0.12, 0.6431, 0.7224], ["Tm", 0.5263, 0.1725, 0.9332], ["Tm", 0.9542, 0.1174, 0.936], ["O", 0.3836, 0.4178, 0.6729], ["Tm", 0.3293, 0.7012, 0.7378], ["Tm", 0.5549, 0.6466, 0.8203], ["O", 0.9119, 0.6061, 0.9135], ["O", 0.6723, 0.3157, 0.6295], ["Tm", 0.9196, 0.6124, 0.7419], ["Tm", 0.8992, 0.2943, 0.8659], ["O", 0.5786, 0.0955, 0.6958], ["Tm", 0.2619, 0.0686, 0.8875], ["O", 0.8027, 0.8232, 0.8005], ["O", 0.8354, 0.1795, 0.9643], ["Tm", 0.4531, 0.6448, 0.6554], ["O", 0.3257, 0.4621, 0.8215], ["O", 0.3837, 0.9919, 0.9074], ["Tm", 0.1903, 0.1987, 0.661], ["Tm", 0.8629, 0.6622, 0.822], ["O", 0.2353, 0.0506, 0.6855], ["Tm", 0.1927, 0.5937, 0.8194], ["O", 0.9517, 0.4529, 0.6791], ["Ba", 0.774, 0.9964, 0.668], ["Tm", 0.0445, 0.6512, 0.8763], ["O", 0.0594, 0.8643, 0.8839], ["Tm", 0.5688, 0.4222, 0.6457], ["O", 0.7707, 0.0128, 0.7599], ["O", 0.516, 0.773, 0.9096], ["Tm", 0.163, 0.4925, 0.935], ["O", 0.3564, 0.175, 0.9636], ["Tm", 0.7755, 0.3355, 0.8079], ["Tm", 0.3839, 0.8345, 0.9353], ["O", 0.6439, 0.4487, 0.6881], ["Tm", 0.2839, 0.4133, 0.773], ["O", 0.3077, 0.6528, 0.6281], ["O", 0.012, 0.5029, 0.9654], ["Ba", 0.2323, 0.0302, 0.739], ["O", 0.2223, 0.5786, 0.7757], ["Tm", 0.3304, 0.3208, 0.9343], ["Tm", 0.3585, 0.6391, 0.8797], ["Tm", 0.7305, 0.3166, 0.6883], ["O", 0.6053, 0.2206, 0.7775], ["O", 0.3241, 0.6557, 0.965], ["Tm", 0.998, 0.8161, 0.9359], ["O", 0.6423, 0.8121, 0.6302], ["O", 0.4205, 0.9195, 0.7542], ["O", 0.9738, 0.3187, 0.9119], ["O", 0.3139, 0.4702, 0.9075], ["O", 0.4, 0.3215, 0.7495], ["O", 0.5225, 0.6053, 0.7745], ["Tm", 0.1955, 0.2521, 0.8367], ["O", 0.4983, 0.5064, 0.9628], ["O", 0.1305, 0.1903, 0.793], ["O", 0.9633, 0.1081, 0.8508], ["O", 0.5163, 0.9976, 0.6286], ["Tm", 0.4811, 0.49, 0.714], ["Tm", 0.5955, 0.4247, 0.7729], ["O", 0.8403, 0.888, 0.9172], ["Tm", 0.6033, 0.3364, 0.8649], ["O", 0.3591, 0.1875, 0.6304], ["O", 0.0021, 0.5386, 0.6249], ["O", 0.8205, 0.6808, 0.9638], ["Tm", 0.0164, 0.3707, 0.6442], ["Ba", 0.9923, 0.7131, 0.6633], ["O", 0.0066, 0.9957, 0.9653], ["O", 0.4853, 0.527, 0.6229], ["O", 0.7816, 0.6241, 0.6286], ["Tm", 0.8888, 0.9048, 0.8737], ["Tm", 0.6378, 0.7076, 0.9361], ["O", 0.6594, 0.8495, 0.9664], ["Tm", 0.6314, 0.0942, 0.7436], ["O", 0.1722, 0.8316, 0.963], ["O", 0.2163, 0.6767, 0.9057], ["O", 0.0127, 0.0173, 0.6326], ["Tm", 0.8438, 0.4066, 0.9338], ["O", 0.1578, 0.3208, 0.9634], ["O", 0.1167, 0.4866, 0.8605], ["O", 0.0952, 0.7259, 0.8298], ["Tm", 0.9044, 0.0778, 0.7998], ["O", 0.0333, 0.2458, 0.6824], ["O", 0.8465, 0.4747, 0.8509], ["Tm", 0.7492, 0.7909, 0.7558], ["O", 0.5048, 0.7049, 0.7026], ["O", 0.935, 0.2857, 0.8138], ["Ba", 0.4201, 0.9932, 0.816], ["O", 0.2021, 0.8636, 0.6301], ["O", 0.7346, 0.7165, 0.8538], ["Tm", 0.0457, 0.4033, 0.7144], ["O", 0.8402, 0.1798, 0.6288], ["O", 0.9586, 0.8261, 0.7435], ["O", 0.4524, 0.2796, 0.903], ["O", 0.1795, 0.3356, 0.6266], ["O", 0.6218, 0.4717, 0.8197], ["O", 0.1419, 0.1394, 0.9117], ["Tm", 0.3805, 0.0258, 0.6567], ["O", 0.5037, 0.009, 0.9648], ["O", 0.4128, 0.739, 0.8355], ["O", 0.3375, 0.1731, 0.8468]]}, "structure_after_r2scan": {"lattice_angstrom": [[9.228, 5.328, 0.0], [-9.228, 5.328, 0.0], [0.0, 0.0, 46.218]], "sites_fractional": [["Si", 0.9996, 0.5128, 0.5904], ["Si", 0.1725, 0.8383, 0.5945], ["Si", 0.0004, 0.9999, 0.5966], ["Si", 0.1715, 0.3324, 0.5909], ["Si", 0.325, 0.6633, 0.5928], ["Si", 0.3386, 0.1695, 0.5935], ["Si", 0.4968, 0.5087, 0.5886], ["Si", 0.6607, 0.8287, 0.5944], ["Si", 0.5038, 0.9975, 0.5934], ["Si", 0.6728, 0.3282, 0.5936], ["Si", 0.8201, 0.6567, 0.5943], ["Si", 0.833, 0.1676, 0.5938], ["C", 0.1682, 0.6736, 0.5782], ["C", 0.3377, 0.0037, 0.5801], ["C", 0.1678, 0.1628, 0.5799], ["C", 0.3283, 0.5006, 0.577], ["C", 0.4964, 0.829, 0.5797], ["C", 0.5044, 0.3376, 0.5808], ["C", 0.667, 0.6706, 0.5779], ["C", 0.8327, 0.999, 0.5818], ["C", 0.6678, 0.1639, 0.579], ["C", 0.8283, 0.4979, 0.5783], ["C", 0.9969, 0.83, 0.5829], ["C", 0.0017, 0.3374, 0.5804], ["Si", 0.1676, 0.6687, 0.5381], ["Si", 0.3339, 0.0004, 0.5389], ["Si", 0.1666, 0.1649, 0.5388], ["Si", 0.3321, 0.5006, 0.5373], ["Si", 0.4992, 0.8322, 0.5388], ["Si", 0.5012, 0.3337, 0.5388], ["Si", 0.6676, 0.6684, 0.5379], ["Si", 0.833, 0.9993, 0.5396], ["Si", 0.667, 0.1661, 0.5385], ["Si", 0.8318, 0.4995, 0.5381], ["Si", 0.9991, 0.8324, 0.54], ["Si", 0.0001, 0.334, 0.5388], ["C", 0.1667, 0.5, 0.5249], ["C", 0.3333, 0.8333, 0.5249], ["C", 0.1667, 1.0, 0.5249], ["C", 0.3333, 0.3333, 0.5249], ["C", 0.5, 0.6667, 0.5249], ["C", 0.5, 0.1667, 0.5249], ["C", 0.6667, 0.5, 0.5249], ["C", 0.8333, 0.8333, 0.5249], ["C", 0.6667, 1.0, 0.5249], ["C", 0.8333, 0.3333, 0.5249], ["C", 0.0, 0.6667, 0.5249], ["C", 0.0, 0.1667, 0.5249], ["Si", 0.1667, 0.5, 0.484], ["Si", 0.3333, 0.8333, 0.484], ["Si", 0.1667, 1.0, 0.484], ["Si", 0.3333, 0.3333, 0.484], ["Si", 0.5, 0.6667, 0.484], ["Si", 0.5, 0.1667, 0.484], ["Si", 0.6667, 0.5, 0.484], ["Si", 0.8333, 0.8333, 0.484], ["Si", 0.6667, 1.0, 0.484], ["Si", 0.8333, 0.3333, 0.484], ["Si", 0.0, 0.6667, 0.484], ["Si", 0.0, 0.1667, 0.484], ["C", 0.1667, 0.6667, 0.4703], ["C", 0.3333, 0.0, 0.4703], ["C", 0.1667, 0.1667, 0.4703], ["C", 0.3333, 0.5, 0.4703], ["C", 0.5, 0.8333, 0.4703], ["C", 0.5, 0.3333, 0.4703], ["C", 0.6667, 0.6667, 0.4703], ["C", 0.8333, 0.0, 0.4703], ["C", 0.6667, 0.1667, 0.4703], ["C", 0.8333, 0.5, 0.4703], ["C", 0.0, 0.8333, 0.4703], ["C", 0.0, 0.3333, 0.4703], ["Si", 0.1667, 0.6667, 0.4295], ["Si", 0.3333, 0.0, 0.4295], ["Si", 0.1667, 0.1667, 0.4295], ["Si", 0.3333, 0.5, 0.4295], ["Si", 0.5, 0.8333, 0.4295], ["Si", 0.5, 0.3333, 0.4295], ["Si", 0.6667, 0.6667, 0.4295], ["Si", 0.8333, 0.0, 0.4295], ["Si", 0.6667, 0.1667, 0.4295], ["Si", 0.8333, 0.5, 0.4295], ["Si", 0.0, 0.8333, 0.4295], ["Si", 0.0, 0.3333, 0.4295], ["C", 1.0, 0.5, 0.416], ["C", 0.1667, 0.8333, 0.416], ["C", 0.0, 0.0, 0.416], ["C", 0.1667, 0.3333, 0.416], ["C", 0.3333, 0.6667, 0.416], ["C", 0.3333, 0.1667, 0.416], ["C", 0.5, 0.5, 0.416], ["C", 0.6667, 0.8333, 0.416], ["C", 0.5, 1.0, 0.416], ["C", 0.6667, 0.3333, 0.416], ["C", 0.8333, 0.6667, 0.416], ["C", 0.8333, 0.1667, 0.416], ["Si", 1.0, 0.5, 0.375], ["Si", 0.1667, 0.8333, 0.375], ["Si", 0.0, 0.0, 0.375], ["Si", 0.1667, 0.3333, 0.375], ["Si", 0.3333, 0.6667, 0.375], ["Si", 0.3333, 0.1667, 0.375], ["Si", 0.5, 0.5, 0.375], ["Si", 0.6667, 0.8333, 0.375], ["Si", 0.5, 1.0, 0.375], ["Si", 0.6667, 0.3333, 0.375], ["Si", 0.8333, 0.6667, 0.375], ["Si", 0.8333, 0.1667, 0.375], ["C", 0.1667, 0.6667, 0.3614], ["C", 0.3333, 0.0, 0.3614], ["C", 0.1667, 0.1667, 0.3614], ["C", 0.3333, 0.5, 0.3614], ["C", 0.5, 0.8333, 0.3614], ["C", 0.5, 0.3333, 0.3614], ["C", 0.6667, 0.6667, 0.3614], ["C", 0.8333, 0.0, 0.3614], ["C", 0.6667, 0.1667, 0.3614], ["C", 0.8333, 0.5, 0.3614], ["C", 0.0, 0.8333, 0.3614], ["C", 0.0, 0.3333, 0.3614], ["H", 0.1667, 0.6667, 0.3382], ["H", 0.3333, 0.0, 0.3382], ["H", 0.1667, 0.1667, 0.3382], ["H", 0.3333, 0.5, 0.3382], ["H", 0.5, 0.8333, 0.3382], ["H", 0.5, 0.3333, 0.3382], ["H", 0.6667, 0.6667, 0.3382], ["H", 0.8333, 0.0, 0.3382], ["H", 0.6667, 0.1667, 0.3382], ["H", 0.8333, 0.5, 0.3382], ["H", 0.0, 0.8333, 0.3382], ["H", 0.0, 0.3333, 0.3382], ["Si", 0.0027, 0.5005, 0.0009], ["Si", 0.1688, 0.8311, 0.9989], ["Si", 0.0015, 0.9962, 0.0005], ["Si", 0.1635, 0.3278, 0.9999], ["Si", 0.3314, 0.6623, 0.0007], ["Si", 0.3369, 0.1648, 0.9994], ["Si", 0.4986, 0.4981, 0.9991], ["Si", 0.6647, 0.8358, 0.0008], ["Si", 0.5009, 0.0004, 0.0006], ["Si", 0.6664, 0.333, 0.0003], ["Si", 0.8289, 0.6666, 0.9995], ["Si", 0.8322, 0.1681, 0.9994], ["C", 0.1677, 0.6664, 0.0139], ["C", 0.333, 0.9984, 0.0133], ["C", 0.1686, 0.1646, 0.013], ["C", 0.3313, 0.4955, 0.0131], ["C", 0.4971, 0.832, 0.0139], ["C", 0.5005, 0.3334, 0.0133], ["C", 0.6636, 0.6662, 0.0133], ["C", 0.8349, 0.0013, 0.0131], ["C", 0.6667, 0.1668, 0.0138], ["C", 0.8336, 0.5008, 0.0128], ["C", 0.0001, 0.8295, 0.0131], ["C", 0.0, 0.3321, 0.0137], ["Si", 0.1669, 0.667, 0.0545], ["Si", 0.3329, 0.9995, 0.0542], ["Si", 0.1673, 0.1664, 0.0542], ["Si", 0.3329, 0.4989, 0.0542], ["Si", 0.4991, 0.833, 0.0546], ["Si", 0.5, 0.3334, 0.0542], ["Si", 0.6659, 0.6663, 0.0543], ["Si", 0.8337, 0.0005, 0.0542], ["Si", 0.6667, 0.1667, 0.0545], ["Si", 0.8333, 0.5003, 0.0542], ["Si", 0.0, 0.8323, 0.0542], ["Si", 0.0001, 0.3328, 0.0544], ["C", 0.1667, 0.5, 0.068], ["C", 0.3333, 0.8333, 0.068], ["C", 0.1667, 1.0, 0.068], ["C", 0.3333, 0.3333, 0.068], ["C", 0.5, 0.6667, 0.068], ["C", 0.5, 0.1667, 0.068], ["C", 0.6667, 0.5, 0.068], ["C", 0.8333, 0.8333, 0.068], ["C", 0.6667, 1.0, 0.068], ["C", 0.8333, 0.3333, 0.068], ["C", 0.0, 0.6667, 0.068], ["C", 0.0, 0.1667, 0.068], ["Si", 0.1667, 0.5, 0.109], ["Si", 0.3333, 0.8333, 0.109], ["Si", 0.1667, 1.0, 0.109], ["Si", 0.3333, 0.3333, 0.109], ["Si", 0.5, 0.6667, 0.109], ["Si", 0.5, 0.1667, 0.109], ["Si", 0.6667, 0.5, 0.109], ["Si", 0.8333, 0.8333, 0.109], ["Si", 0.6667, 1.0, 0.109], ["Si", 0.8333, 0.3333, 0.109], ["Si", 0.0, 0.6667, 0.109], ["Si", 0.0, 0.1667, 0.109], ["C", 0.1667, 0.6667, 0.1226], ["C", 0.3333, 0.0, 0.1226], ["C", 0.1667, 0.1667, 0.1226], ["C", 0.3333, 0.5, 0.1226], ["C", 0.5, 0.8333, 0.1226], ["C", 0.5, 0.3333, 0.1226], ["C", 0.6667, 0.6667, 0.1226], ["C", 0.8333, 0.0, 0.1226], ["C", 0.6667, 0.1667, 0.1226], ["C", 0.8333, 0.5, 0.1226], ["C", 0.0, 0.8333, 0.1226], ["C", 0.0, 0.3333, 0.1226], ["Si", 0.1667, 0.6667, 0.1634], ["Si", 0.3333, 0.0, 0.1634], ["Si", 0.1667, 0.1667, 0.1634], ["Si", 0.3333, 0.5, 0.1634], ["Si", 0.5, 0.8333, 0.1634], ["Si", 0.5, 0.3333, 0.1634], ["Si", 0.6667, 0.6667, 0.1634], ["Si", 0.8333, 0.0, 0.1634], ["Si", 0.6667, 0.1667, 0.1634], ["Si", 0.8333, 0.5, 0.1634], ["Si", 0.0, 0.8333, 0.1634], ["Si", 0.0, 0.3333, 0.1634], ["C", 1.0, 0.5, 0.1769], ["C", 0.1667, 0.8333, 0.1769], ["C", 0.0, 0.0, 0.1769], ["C", 0.1667, 0.3333, 0.1769], ["C", 0.3333, 0.6667, 0.1769], ["C", 0.3333, 0.1667, 0.1769], ["C", 0.5, 0.5, 0.1769], ["C", 0.6667, 0.8333, 0.1769], ["C", 0.5, 1.0, 0.1769], ["C", 0.6667, 0.3333, 0.1769], ["C", 0.8333, 0.6667, 0.1769], ["C", 0.8333, 0.1667, 0.1769], ["Si", 1.0, 0.5, 0.2179], ["Si", 0.1667, 0.8333, 0.2179], ["Si", 0.0, 0.0, 0.2179], ["Si", 0.1667, 0.3333, 0.2179], ["Si", 0.3333, 0.6667, 0.2179], ["Si", 0.3333, 0.1667, 0.2179], ["Si", 0.5, 0.5, 0.2179], ["Si", 0.6667, 0.8333, 0.2179], ["Si", 0.5, 1.0, 0.2179], ["Si", 0.6667, 0.3333, 0.2179], ["Si", 0.8333, 0.6667, 0.2179], ["Si", 0.8333, 0.1667, 0.2179], ["C", 0.1667, 0.6667, 0.2316], ["C", 0.3333, 0.0, 0.2316], ["C", 0.1667, 0.1667, 0.2316], ["C", 0.3333, 0.5, 0.2316], ["C", 0.5, 0.8333, 0.2316], ["C", 0.5, 0.3333, 0.2316], ["C", 0.6667, 0.6667, 0.2316], ["C", 0.8333, 0.0, 0.2316], ["C", 0.6667, 0.1667, 0.2316], ["C", 0.8333, 0.5, 0.2316], ["C", 0.0, 0.8333, 0.2316], ["C", 0.0, 0.3333, 0.2316], ["H", 0.1667, 0.6667, 0.2547], ["H", 0.3333, 0.0, 0.2547], ["H", 0.1667, 0.1667, 0.2547], ["H", 0.3333, 0.5, 0.2547], ["H", 0.5, 0.8333, 0.2547], ["H", 0.5, 0.3333, 0.2547], ["H", 0.6667, 0.6667, 0.2547], ["H", 0.8333, 0.0, 0.2547], ["H", 0.6667, 0.1667, 0.2547], ["H", 0.8333, 0.5, 0.2547], ["H", 0.0, 0.8333, 0.2547], ["H", 0.0, 0.3333, 0.2547], ["O", 0.8473, 0.5218, 0.7834], ["O", 0.6435, 0.1737, 0.8411], ["O", 0.8089, 0.2912, 0.7266], ["O", 0.701, 0.2638, 0.8993], ["O", 0.2545, 0.4436, 0.7287], ["O", 0.6917, 0.5556, 0.7374], ["O", 0.6668, 0.3313, 0.9645], ["O", 0.1154, 0.6276, 0.7231], ["Tm", 0.5203, 0.1663, 0.9339], ["Tm", 0.9492, 0.1056, 0.9364], ["O", 0.3789, 0.4143, 0.672], ["Tm", 0.3241, 0.6815, 0.7387], ["Tm", 0.5484, 0.626, 0.8197], ["O", 0.9155, 0.5909, 0.9144], ["O", 0.6743, 0.3137, 0.6295], ["Tm", 0.9132, 0.6017, 0.741], ["Tm", 0.8884, 0.2791, 0.8675], ["O", 0.5609, 0.0702, 0.6936], ["Tm", 0.2544, 0.0552, 0.8875], ["O", 0.7878, 0.7976, 0.8003], ["O", 0.8353, 0.1798, 0.964], ["Tm", 0.4542, 0.6452, 0.6552], ["O", 0.3178, 0.4428, 0.8214], ["O", 0.3773, 0.9829, 0.9084], ["Tm", 0.1873, 0.1908, 0.6602], ["Tm", 0.8557, 0.6419, 0.822], ["O", 0.2241, 0.0376, 0.685], ["Tm", 0.1868, 0.5742, 0.8197], ["O", 0.9491, 0.4474, 0.6795], ["Ba", 0.7854, 0.9911, 0.6666], ["Tm", 0.0421, 0.6369, 0.8769], ["O", 0.05, 0.8483, 0.8832], ["Tm", 0.559, 0.4119, 0.6447], ["O", 0.7567, 0.9918, 0.7607], ["O", 0.5253, 0.7772, 0.9087], ["Tm", 0.1628, 0.4885, 0.9353], ["O", 0.3546, 0.1704, 0.9638], ["Tm", 0.7739, 0.3171, 0.8075], ["Tm", 0.3912, 0.8302, 0.9359], ["O", 0.6195, 0.4055, 0.6877], ["Tm", 0.2747, 0.3891, 0.7733], ["O", 0.3024, 0.6451, 0.6283], ["O", 0.0129, 0.5002, 0.9655], ["Ba", 0.2269, 0.0129, 0.7384], ["O", 0.2141, 0.5564, 0.7759], ["Tm", 0.3259, 0.3123, 0.9347], ["Tm", 0.3667, 0.6373, 0.8799], ["Tm", 0.7223, 0.2891, 0.6823], ["O", 0.6027, 0.2016, 0.7767], ["O", 0.3236, 0.6506, 0.965], ["Tm", 0.9956, 0.8032, 0.9368], ["O", 0.6418, 0.8112, 0.63], ["O", 0.4081, 0.9026, 0.7543], ["O", 0.9725, 0.3084, 0.9121], ["O", 0.3278, 0.4764, 0.9093], ["O", 0.3919, 0.2995, 0.7496], ["O", 0.5131, 0.5839, 0.7738], ["Tm", 0.1842, 0.2361, 0.8381], ["O", 0.4944, 0.4972, 0.9631], ["O", 0.1239, 0.1672, 0.7941], ["O", 0.947, 0.0813, 0.85], ["O", 0.5152, 0.9965, 0.6283], ["Tm", 0.4709, 0.4686, 0.7137], ["Tm", 0.591, 0.4039, 0.7721], ["O", 0.8383, 0.8752, 0.9178], ["Tm", 0.5953, 0.3186, 0.8642], ["O", 0.3581, 0.1821, 0.6305], ["O", 0.9986, 0.5365, 0.6249], ["O", 0.8164, 0.6735, 0.9638], ["Tm", 0.0265, 0.3762, 0.6438], ["Ba", 0.9885, 0.706, 0.6624], ["O", 0.0076, 0.9896, 0.9652], ["O", 0.4846, 0.5288, 0.623], ["O", 0.778, 0.6212, 0.6289], ["Tm", 0.8729, 0.8809, 0.874], ["Tm", 0.6324, 0.6952, 0.937], ["O", 0.6546, 0.8437, 0.9658], ["Tm", 0.6239, 0.0758, 0.7416], ["O", 0.1724, 0.8261, 0.9632], ["O", 0.2216, 0.6719, 0.9052], ["O", 0.0102, 0.014, 0.6324], ["Tm", 0.8406, 0.3885, 0.9354], ["O", 0.1561, 0.3154, 0.9633], ["O", 0.1095, 0.4681, 0.861], ["O", 0.0883, 0.7084, 0.8298], ["Tm", 0.897, 0.0569, 0.8003], ["O", 0.031, 0.2383, 0.6815], ["O", 0.8409, 0.4578, 0.8507], ["Tm", 0.7309, 0.7702, 0.755], ["O", 0.5083, 0.6924, 0.7053], ["O", 0.9354, 0.269, 0.8134], ["Ba", 0.4153, 0.9773, 0.8145], ["O", 0.1977, 0.8563, 0.63], ["O", 0.7191, 0.6861, 0.8545], ["Tm", 0.0342, 0.3856, 0.7144], ["O", 0.8423, 0.1831, 0.6296], ["O", 0.9461, 0.8111, 0.743], ["O", 0.4479, 0.2706, 0.9026], ["O", 0.1814, 0.3294, 0.6261], ["O", 0.6159, 0.4499, 0.8186], ["O", 0.1377, 0.1354, 0.9104], ["Tm", 0.3748, 0.0136, 0.6567], ["O", 0.5032, 0.0057, 0.9651], ["O", 0.4108, 0.7238, 0.8342], ["O", 0.3313, 0.1588, 0.8466]]}, "definitions": "The barrier for holes is the channel's valence edge less the insulator's, and that for electrons is the insulator's conduction edge less the channel's. By our own rule, the glass's valence edge passes over one filled level for every 20 anions, which in oxides usually puts it 0.2 to 0.7 eV under the highest, and with nitrogen can put it further. Its conduction edge passes over up to as many empty levels that are spread over fewer than ten atoms.", "run_times": ["r²SCAN and HSE06 on the channel's crystal in our DFT code (8 atoms): 8 s on 16 vCPUs (Intel Xeon).", "melt, quench and vibrations of the glass with PET-MAD, 6 runs (98 atoms): 1,372 to 1,481 s each on 4 vCPUs (AMD EPYC).", "r²SCAN relaxation of the glass in our DFT code, 6 runs (98 atoms): 196 to 450 s each on 16 vCPUs (AMD EPYC).", "levels of the glass in our DFT code, once with HSE06 and twice with dielectric-dependent PBE0, 6 runs (98 atoms): 214 to 361 s each on 16 vCPUs (AMD EPYC).", "melt and quench of the insulator on the channel with PET-MAD, 10 runs (273 atoms): 644 to 1,509 s each on 16 vCPUs (AMD EPYC, Intel Xeon).", "r²SCAN relaxation of the stack in our DFT code, 10 runs (369 atoms): 241 to 536 s each on 16 vCPUs (AMD EPYC)."]}